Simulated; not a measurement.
{"formula": "AgBi", "space_group": "P2_1/m", "property": "orbital make-up of the electronic states", "method": {"name": "r²SCAN+rVV10, with Löwdin's projections of the states", "program": "our DFT code", "known_error": "In our tests on 61 crystals, our DFT code and VASP agreed within 0.05 eV on a centre and 1 point on a share nine times in ten, but another choice of orbitals often changes a share by 10 to 60% of itself, and typically moves a centre by 0.1 eV, or by 0.3 for an early metal's d and 0.7 for a metal's p."}, "notes": ["Our DFT code projects the states on free atoms' orbitals, made orthogonal by Löwdin's method, and our own script averages over energy, so counts and shares are approximate.", "A shell's centre is the mean energy of the middle 80% of its filled states, over all its element's atoms, and its marks are the means around their 10% and 90% points. Its count includes its share of the bonds, so a formally empty shell has one too.", "Energies are from the Fermi level, and states are counted down to −12 eV, or −17 for Bi 6s and Bi 6p. A shell may have gaps between its marks, so its centre is a mean and needn't be a level. Weight in a distant band can pull a mark far out, and the centre too.", "Densities of states are of both spins, and are converged to about 5%, except beside narrow peaks and in dips. Those at the Fermi level are averaged over about 0.1 eV, so beside a steep edge they take in its tail.", "The rest of the states lies in shells that aren't named, such as most elements' outer s, or in no orbital, as between the atoms. Most metals' empty p shells aren't projected on, so their neighbours' counts and shares take in part of that weight.", "These states are calculated without spin–orbit coupling, which would split Bi 6p."], "structure": {"cell": {"a": 4.09, "b": 4.357, "c": 5.752, "beta": 110.48}, "sites": [["Ag", "2e", 0.0834, 0.25, 0.1683], ["Bi", "2e", 0.3605, 0.25, 0.7163]], "relaxed_in": "r²SCAN+rVV10", "starting_structure": "a calculated one from the Alexandria database"}, "values": {"filled_shells": {"Ag 4d": {"electrons_per_atom": 9.8, "centre_eV": -5.12, "lower_mark_eV": -5.9, "upper_mark_eV": -4.1}, "Bi 6s": {"electrons_per_atom": 1.9, "centre_eV": -10.97, "lower_mark_eV": -12.2, "upper_mark_eV": -5.2}, "Bi 6p": {"electrons_per_atom": 3.4, "centre_eV": -2.93, "lower_mark_eV": -6.0, "upper_mark_eV": -0.5}}, "states_at_the_fermi_level_per_eV_per_atom": 0.43, "mean_states_per_eV_per_atom_in_ranges_from_the_fermi_level": {"−1.5 to 0 eV": 0.43, "−0.3 to 0 eV": 0.46, "0 to 0.3 eV": 0.4, "0 to 1.5 eV": 0.39}, "shares_at_the_fermi_level_percent": {"Bi 6p": 75, "Ag 4d": 7, "Bi 6s": 3, "the rest": 14}, "states_at_the_fermi_level_per_eV_per_atom_of_its_element": {"Ag 4d": 0.064, "Bi 6s": 0.026, "Bi 6p": 0.65}}, "ground_state": {"method": "r²SCAN+rVV10", "program": "our DFT code", "energy_above_hull_meV_per_atom": 125, "magnetic_order": "none"}, "notes_on_the_results": {"notes": ["Within 1.5 eV of the Fermi level the density of states, per eV and atom and averaged over about 0.1 eV, is highest (0.48) at −0.35 eV. Within 1.5 eV of the Fermi level it is lowest (0.36) at +0.35 eV.", "The remaining notes are on the crystal's structure and ground state.", "The crystal's structure is within 0.1 Å of space group Cmcm."]}, "run_times": {"this_property": ["Our DFT code, r²SCAN+rVV10 single point with density of states (4 atoms, 504 k-points, 3,060-point k-mesh for the density of states): 35 s on 16 vCPUs (Intel Xeon)."]}}